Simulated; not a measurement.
{"conductor": "W (bcc)", "boundary": "Σ13 (320)[001] symmetric tilt boundary", "disorientation_deg": 22.6, "series": ["The resistance of grain boundaries in W (bcc): symmetric tilt about [001]", "The resistance of the Σ13 (320)[001] symmetric tilt boundary in cubic conductors"], "method": "Landauer transmission at zero bias between two semi-infinite perfect crystals, from plane-wave PAW DFT in our DFT code, in r²SCAN, PBEsol, LAK (the meta-GGA of Lebeda, Aschebrock and Kümmel) and PBEsol+SOC (with spin–orbit coupling), all on one structure. The junction's potential comes from a slab of 113 atoms, with about 15 Å or more of each crystal, k-points that span 38 Å or more, a Gaussian smearing of 0.1 eV and no search for lower electronic states. Each crystal's potential comes from a bulk run of its own. The plane waves fade out smoothly around 330 eV in r²SCAN, 330 eV in PBEsol, 570 eV in LAK and 330 eV in PBEsol+SOC. The conductance per area, G, is averaged over the electrons' energies at 300 K, with the atoms at rest, and is summed over 1,067 inequivalent k-points in r²SCAN, which the program refined. With G₁ and G₂ the perfect crystals' ballistic conductances, the specific resistance is 1/G − (1/G₁ + 1/G₂)/2, a formula that takes the arriving electrons' directions to be randomised. 1 fΩ m² is 10⁻¹⁵ Ω m². In r²SCAN, PBEsol, LAK and PBEsol+SOC we left out the program's second self-consistent run, at 300 K and on refined k-points.", "structure_found_by": "The clean boundary is flat, ordered and at 0 K. 2,647 trials on interatomic potentials, ranked by the learned potential PET-MAD, proposed its forms. r²SCAN relaxed the best in a periodic bicrystal, whose boundaries are about 14 Å apart, and this is the lowest that ended soundly, or the simplest that ties with it. It was then set between two perfect crystals at r²SCAN's lattice, which were held at the offset of that bicrystal's grains, and r²SCAN relaxed the 20 Å between them again, in a slab with about 7 Å or more of each.", "tests": "On 15 ordered grain boundaries in 11 conductors, 25 Å of each crystal in the slab changed the resistance by at most 0.5%. Relaxing a region about 10 Å thicker around each of those boundaries changed its resistance by at most 2%. As a second code, SIESTA with TBtrans repeated 200 of our smaller ordered boundaries in PBEsol, on the same structures and by the same formula. Of those, 95 had a guest, and 183 were drawn at random. It gave no result on 2 more. Our DFT code's whole resistance differed from SIESTA's by a median 1.3%, and by at most 20%.", "lab_check": "This method missed its lab check. As a share of what measured polycrystals show for each boundary crossed, which is itself uncertain by up to twofold, the median resistance of clean coincidence boundaries was about 90% in Al, 20% in Cu and 20% in Ni. Against less certain measurements it was about 50% in Au and 80% in Mo. Aluminium's coherent twin resisted 9 times as much as in its one measurement, in each of two programs. Earlier studies by this method missed too, as real boundaries in bulk metals resisted more than the calculated ones.", "results": {"r²SCAN": {"specific_resistance_fOhm_m2": 1.2, "conductance_per_fOhm_m2": 0.4162, "perfect_crystal's_ballistic_conductance_per_fOhm_m2": 0.832, "percent_of_channels_reflected": 50.0, "program's_estimate_of_the_k_sum's_error_in_the_conductance_percent": 0.7}, "PBEsol": {"specific_resistance_fOhm_m2": 1.02, "conductance_per_fOhm_m2": 0.4737, "perfect_crystal's_ballistic_conductance_per_fOhm_m2": 0.914, "percent_of_channels_reflected": 48.2, "program's_estimate_of_the_k_sum's_error_in_the_conductance_percent": 0.8}, "LAK": {"specific_resistance_fOhm_m2": 1.52, "conductance_per_fOhm_m2": 0.3449, "perfect_crystal's_ballistic_conductance_per_fOhm_m2": 0.726, "percent_of_channels_reflected": 52.5, "program's_estimate_of_the_k_sum's_error_in_the_conductance_percent": 0.6}, "PBEsol+SOC": {"specific_resistance_fOhm_m2": 1.31, "conductance_per_fOhm_m2": 0.3847, "perfect_crystal's_ballistic_conductance_per_fOhm_m2": 0.775, "percent_of_channels_reflected": 50.4, "program's_estimate_of_the_k_sum's_error_in_the_conductance_percent": 0.9}}, "range_across_methods_as_percent_of_their_mean": 40.0, "resistivity_that_one_such_boundary_across_a_line_every_10_nm_would_add_uOhm_cm": {"r²SCAN": 12.0, "PBEsol": 10.2, "LAK": 15.2, "PBEsol+SOC": 13.1}, "copper_calculated_likewise": {"boundary": "Σ5 (210)[001] symmetric tilt boundary", "specific_resistance_fOhm_m2": {"r²SCAN": 0.142, "PBEsol": 0.14, "LAK": 0.146}, "this_boundary's_over_that": {"r²SCAN": 8.5, "PBEsol": 7.3, "LAK": 10}}, "the_boundary": {"about": "In r²SCAN, for the clean boundary in the periodic bicrystal. A bond joins atoms within 3.83 Å. An atom is disturbed if its neighbours lie, as a root mean square, over a tenth of the shortest bond from their places in either grain.", "lattice_constants_A": [3.169, 3.169, 3.169], "energy_J_m2": 2.547, "excess_volume_A3_per_A2": 0.25, "repeat's_area_A2": 36.2, "the_boundary's_plane_is": "no mirror or glide plane", "disturbed_atoms_per_nm2": 24.9, "net_bonds_missing_per_nm2": 5.5, "shortest_distances_A": {"bicrystal": {"W–W": 2.48}, "bulk": {"W–W": 2.74}}}, "its_electrons": {"method": "r²SCAN", "percent_reflected_at_0.15_eV_below_the_Fermi_level_at_it_and_0.15_eV_above": [50, 50, 52], "least_and_most_Bader_charge_e": {"between_the_crystals": {"W": [-0.07, 0.1]}, "in_the_lower_crystal": {"W": 0.01}}}, "structure": {"repeat_in_the_plane_A": [[3.169, 0.0, 0.0], [0.0, 11.4259, 0.0]], "lower_crystal": {"fills_the_heights_below_A": 3.86, "vectors_A": [[3.169, 0.0, 0.0], [0.0, 11.4259, 0.0], [-1.5845, 2.1973, 0.4395]], "atoms_A": [["W", 1.095, 4.614, 6.717]]}, "atoms_between_A": [["W", 1.093, 2.856, 4.077], ["W", 2.676, 5.048, 4.521], ["W", 1.092, 7.239, 4.955], ["W", 2.679, 9.444, 5.39], ["W", 1.099, 0.222, 5.837], ["W", 2.682, 2.415, 6.283], ["W", 1.088, 4.597, 6.731], ["W", 2.666, 6.79, 7.156], ["W", 1.09, 9.002, 7.565], ["W", 2.691, 11.203, 8.031], ["W", 1.108, 1.982, 8.482], ["W", 2.666, 4.158, 8.958], ["W", 1.054, 6.329, 9.349], ["W", 2.657, 8.566, 9.724], ["W", 1.153, 10.768, 10.22], ["W", 2.754, 1.553, 10.645], ["W", 1.048, 3.725, 11.261], ["W", 2.56, 5.876, 11.582], ["W", 0.992, 8.143, 11.798], ["W", 2.876, 10.385, 12.514], ["W", 1.363, 1.143, 12.77], ["W", 2.377, 3.452, 13.873], ["W", 0.792, 5.685, 13.873], ["W", 2.377, 7.911, 13.873], ["W", 0.222, 1.143, 14.976], ["W", 1.878, 10.385, 15.232], ["W", 0.592, 8.143, 15.948], ["W", 2.194, 5.876, 16.164], ["W", 0.536, 3.725, 16.485], ["W", 1.999, 1.553, 17.101], ["W", 0.432, 10.768, 17.526], ["W", 2.097, 8.566, 18.022], ["W", 0.53, 6.329, 18.397], ["W", 2.088, 4.158, 18.788], ["W", 0.476, 1.982, 19.264], ["W", 2.062, 11.203, 19.715], ["W", 0.495, 9.002, 20.18], ["W", 2.088, 6.79, 20.59], ["W", 0.496, 4.597, 21.015], ["W", 2.071, 2.415, 21.462], ["W", 0.486, 0.222, 21.909], ["W", 2.074, 9.444, 22.355], ["W", 0.493, 7.239, 22.79], ["W", 2.077, 5.048, 23.224], ["W", 0.491, 2.856, 23.669]], "upper_crystal": {"fills_the_heights_above_A": 23.886, "vectors_A": [[-3.169, 0.0, 0.0], [0.0, -11.4259, 0.0], [1.5845, -2.1973, 0.4395]], "atoms_A": [["W", 2.074, 6.812, 20.59]]}}, "run_times": ["r²SCAN relaxation between two leads, in our DFT code (77 atoms): 102 s on 32 vCPUs (Intel Xeon).", "r²SCAN transmission in our DFT code (113 atoms): 184 s on one H100.", "PBEsol transmission in our DFT code (113 atoms): 191 s on one H100.", "LAK transmission in our DFT code (113 atoms): 233 s on one H100.", "PBEsol+SOC transmission in our DFT code (113 atoms): 950 s on one H100."]}